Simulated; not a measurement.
{"formula": "Ni8ZnGe2", "space_group": "C2/m", "property": "electric field gradients and quadrupole couplings", "method": {"name": "r²SCAN", "program": "our DFT code", "known_error": "In our tests on 74 crystals, 83 quadrupole couplings of various elements lay typically 10% from the measured ones, and within 25% four times in five, though small ones can be far off."}, "notes": ["The gradients are for atoms at rest. Vzz is the tensor's principal value of largest size. A coupling is the size of eQVzz/h, for the isotope's tabulated quadrupole moment Q (Stone, IAEA, INDC(NDS)-0833, 2021). A site's number counts its element's sites in the structure's order.", "The gradient at Ni1, Ni2, Ni3 and Ni4 is less sure than the known error says. In our repeats of gradients over 0.3 × 10²¹ V/m² that passed our other checks, our DFT code's and VASP's sizes differed by over a quarter at 17 of 48 sites of Ni and 12 of 44 of Ir, against 4% of all others."], "caution": "Some of these results are doubtful; see the notes after them.", "structure": {"cell": {"a": 12.72, "b": 3.618, "c": 5.686, "beta": 109.02}, "sites": [["Ni", "4i", 0.0921, 0, 0.4641], ["Ni", "4i", 0.1758, 0, 0.9187], ["Ni", "4i", 0.3507, 0, 0.7841], ["Ni", "4i", 0.4626, 0, 0.271], ["Zn", "2a", 0, 0, 0], ["Ge", "4i", 0.2865, 0, 0.3316]], "relaxed_in": "r²SCAN", "starting_structure": "a calculated one from the Alexandria database"}, "values": {"sites": {"Ni1": {"Vzz_1e21_V_per_m2": -1.97, "asymmetry": 0.98, "isotope": "61Ni", "quadrupole_coupling_size_MHz": 7.73, "highest_NQR_line_MHz": 4.44}, "Ni2": {"Vzz_1e21_V_per_m2": 1.74, "asymmetry": 0.26, "isotope": "61Ni", "quadrupole_coupling_size_MHz": 6.83, "highest_NQR_line_MHz": 3.45}, "Ni3": {"Vzz_1e21_V_per_m2": -3.57, "asymmetry": 0.54, "isotope": "61Ni", "quadrupole_coupling_size_MHz": 14.0, "highest_NQR_line_MHz": 7.31}, "Ni4": {"Vzz_1e21_V_per_m2": 2.09, "asymmetry": 0.34, "isotope": "61Ni", "quadrupole_coupling_size_MHz": 8.17, "highest_NQR_line_MHz": 4.16}, "Zn": {"Vzz_1e21_V_per_m2": -1.94, "asymmetry": 0.2, "Vzz_axis": "at 34° to its shortest bond (to Ni)", "isotope": "67Zn", "quadrupole_coupling_size_MHz": 5.73, "highest_NQR_line_MHz": 1.71}, "Ge": {"Vzz_1e21_V_per_m2": 6.26, "asymmetry": 0.76, "isotope": "73Ge", "quadrupole_coupling_size_MHz": 29.7, "highest_NQR_line_MHz": 4.7}}}, "ground_state": {"method": "r²SCAN", "program": "our DFT code", "energy_above_hull_meV_per_atom": 80, "magnetic_order": "none"}, "notes_on_the_results": {"notes": ["At Ni1, Ni2, Ni3, Ni4 and Ge, a coarser mesh of k-points may change the gradient by up to a quarter, or by 0.04 × 10²¹ V/m² where it is small.", "Where the asymmetry is near 1, Vzz's sign and axis say little."]}, "run_times": {"this_property": ["Our DFT code, r²SCAN single point with electric field gradients, 2 runs (11 atoms): 37 s (768 k-points) and 65 s (1,617 k-points) on 16 vCPUs (Intel Xeon)."]}}